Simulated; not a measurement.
{"formula": "Mg2Ag5Zn2", "space_group": "P-6m2", "property": "electric field gradients and quadrupole couplings", "method": {"name": "r²SCAN", "program": "dft", "known_error": "In our tests on 74 crystals, 83 quadrupole couplings of various elements lay typically 10% from the measured ones, and within 25% four times in five, though small ones can be far off."}, "notes": ["The gradients are for atoms at rest. Vzz is the tensor's principal value of largest size. A coupling is the size of eQVzz/h, for the isotope's tabulated quadrupole moment Q (Stone, IAEA, INDC(NDS)-0833, 2021). A site's number counts its element's sites in the structure's order."], "values": {"sites": {"Mg1": {"Vzz_1e21_V_per_m2": 0.82, "asymmetry": 0.04, "isotope": "25Mg", "quadrupole_coupling_size_MHz": 3.94, "highest_NQR_line_MHz": 1.18}, "Mg2": {"Vzz_1e21_V_per_m2": -0.93, "asymmetry": 0.04, "isotope": "25Mg", "quadrupole_coupling_size_MHz": 4.46, "highest_NQR_line_MHz": 1.34}, "Ag1": {"Vzz_1e21_V_per_m2": -0.92, "asymmetry": 0.0}, "Ag2": {"Vzz_1e21_V_per_m2": 2.6, "asymmetry": 0.03}, "Ag3": {"Vzz_1e21_V_per_m2": -2.23, "asymmetry": 0.04}, "Zn": {"Vzz_1e21_V_per_m2": 2.61, "asymmetry": 0.03, "Vzz_axis": "along c (towards a neighbouring Ag)", "isotope": "67Zn", "quadrupole_coupling_size_MHz": 7.7, "highest_NQR_line_MHz": 2.31}}}, "structure": {"cell": {"a": 4.55, "c": 8.502}, "sites": [["Mg", "1a", 0, 0, 0], ["Mg", "1d", "1/3", "2/3", 0.5], ["Ag", "1e", "2/3", "1/3", 0], ["Ag", "2g", 0, 0, 0.3342], ["Ag", "2h", "1/3", "2/3", 0.1694], ["Zn", "2i", "2/3", "1/3", 0.3198]], "relaxed_in": "r²SCAN", "starting_structure": "a calculated one from the Alexandria database"}, "ground_state": {"method": "r²SCAN", "program": "dft", "energy_above_hull_meV_per_atom": 29, "magnetic_order": "none"}, "notes_on_the_results": {"notes": ["At Mg1, Mg2, Ag1, Ag2 and Ag3, a coarser mesh of k-points may change the gradient by up to a quarter, or by 0.04 × 10²¹ V/m² where it is small.", "The remaining notes are on the crystal's structure and ground state.", "The crystal's relaxation began in space group Amm2 with 9 atoms in the primitive cell, and ended within 0.03 Å of the higher symmetry of space group P-6m2."]}, "run_times": {"this_property": ["r²SCAN single point with electric field gradients, 2 runs (9 atoms): 19 s (1,200 k-points) and 37 s (2,688 k-points) on 16 vCPUs (AMD EPYC)."]}}